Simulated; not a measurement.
{"formula": "CaPtCl6", "space_group": "C2/c", "property": "electric field gradients and quadrupole couplings", "method": {"name": "r²SCAN+rVV10", "program": "dft", "known_error": "In our tests on 74 crystals, 83 quadrupole couplings of various elements lay typically 10% from the measured ones, and within 25% four times in five, though small ones can be far off."}, "notes": ["The gradients are for atoms at rest. Vzz is the tensor's principal value of largest size. A coupling is the size of eQVzz/h, for the isotope's tabulated quadrupole moment Q (Stone, IAEA, INDC(NDS)-0833, 2021). A site's number counts its element's sites in the structure's order.", "Spin–orbit coupling is left out, which can move the gradients at and beside Pt. In our tests it moved some heavy elements' by next to nothing, and Bi's in Bi₂Se₃ by over half.", "The remaining notes are on the crystal's structure and ground state.", "In our tests on compounds of Rh, Ir, Pd, Pt or Au with oxygen or a halogen, the gap in r²SCAN+rVV10 was typically 30 to 50% narrower than HSE06's, which may itself be too wide."], "values": {"sites": {"Ca": {"Vzz_1e21_V_per_m2": -2.14, "asymmetry": 0.79, "isotope": "43Ca", "quadrupole_coupling_size_MHz": 2.11, "highest_NQR_line_MHz": 0.421}, "Pt": {"Vzz_1e21_V_per_m2": null}, "Cl1": {"Vzz_1e21_V_per_m2": 26.3, "asymmetry": 0.21, "Vzz_axis": "towards a neighbouring Pt", "isotope": "35Cl", "quadrupole_coupling_size_MHz": 51.9, "highest_NQR_line_MHz": 26.1}, "Cl2": {"Vzz_1e21_V_per_m2": 25.8, "asymmetry": 0.29, "Vzz_axis": "towards a neighbouring Pt", "isotope": "35Cl", "quadrupole_coupling_size_MHz": 51.0, "highest_NQR_line_MHz": 25.8}, "Cl3": {"Vzz_1e21_V_per_m2": 24.5, "asymmetry": 0.21, "Vzz_axis": "towards a neighbouring Pt", "isotope": "35Cl", "quadrupole_coupling_size_MHz": 48.4, "highest_NQR_line_MHz": 24.4}}}, "structure": {"cell": {"a": 10.211, "b": 7.514, "c": 9.985, "beta": 89.82}, "sites": [["Ca", "4e", 0, 0.0186, 0.25], ["Pt", "4c", 0.25, 0.25, 0], ["Cl", "8f", 0.0566, 0.3331, 0.1057], ["Cl", "8f", 0.1565, 0.2927, 0.7909], ["Cl", "8f", 0.1701, 0.0406, 0.4988]], "relaxed_in": "r²SCAN+rVV10", "starting_structure": "a calculated one from the Alexandria database"}, "ground_state": {"method": "r²SCAN+rVV10", "program": "dft", "energy_above_hull_meV_per_atom": 0, "magnetic_order": "none"}, "notes_on_the_results": {"notes": ["In 10²¹ V/m², Vzz comes out as +5.52 (asymmetry 0.54) at Pt. That isn't given as a value, since it's what is left of large parts that cancel, on which our codes have disagreed.", "By Löwdin's projections, Cl1's p orbital along the axis of Vzz holds 1.51 electrons, and the two across it 1.92 each on average; Cl2's p orbital along the axis of Vzz holds 1.51 electrons, and the two across it 1.93 each on average; Cl3's p orbital along the axis of Vzz holds 1.52 electrons, and the two across it 1.92 each on average. These counts move charge from anions to cations, so they compare only between sites with like neighbours, and to about 0.03 electron. In our tests such counts followed large changes of a gradient, but not always those of about 10%."]}, "run_times": {"this_property": ["r²SCAN+rVV10 single point with electric field gradients (16 atoms, 96 k-points): 8 s on 16 vCPUs (Intel Xeon).", "r²SCAN+rVV10 single point (16 atoms, 96 k-points): 17 s on 16 vCPUs (Intel Xeon).", "Together these used 6.7 vCPU-minutes."]}}